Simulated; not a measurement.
{"formula": "Lu2Ti4O11", "space_group": "C2/c", "property": "point defect", "of": {"defect": "N on O's site", "site": ["O", "4e", 0, 0.6819, 0.25]}, "method": {"name": "HSE06 supercell at one k-point, with the atoms held where r²SCAN left them after a search in PBEsol, and corrected for its size", "program": "VASP 6.6.1, with our DFT code for the band gap and the permittivities, and pydefect 0.10.1 for the correction"}, "notes": ["In such a compound of Ti, HSE06's gap may be too wide as well as too narrow, and the levels' depths err with it.", "The remaining notes are on the crystal's structure and ground state.", "In a wide-gap oxide of Ti, V, Nb, Ta, Mo or W, the gap in r²SCAN is typically 0 to 15% below the measured edge of absorption, by our tests."], "caution": "Some of these results are doubtful; see the notes after them.", "values": {"host_band_gap_eV": 4.81, "stable_charges": [3, 2, 1, -1], "further_charges_may_be_stable": true, "transition_levels": [{"charges": "+3/+2", "above_valence_band_eV": 1.49, "below_conduction_band_eV": 3.32}, {"charges": "+2/+1", "above_valence_band_eV": 1.87, "below_conduction_band_eV": 2.94}, {"charges": "+1/-1", "above_valence_band_eV": 1.88, "below_conduction_band_eV": 2.92}]}, "structure": {"cell": {"a": 13.235, "b": 4.991, "c": 12.79, "beta": 111.08}, "sites": [["Lu", "8f", 0.1883, -0.0021, 0.1156], ["Ti", "8f", 0.0319, 0.4815, 0.4031], ["Ti", "8f", 0.1118, 0.0161, 0.8236], ["O", "4e", 0, 0.6819, 0.25], ["O", "8f", 0.0427, 0.1607, 0.1681], ["O", "8f", 0.0763, 0.3504, 0.5551], ["O", "8f", 0.1275, 0.2024, 0.9545], ["O", "8f", 0.1641, 0.3103, 0.39], ["O", "8f", 0.2202, 0.1539, 0.7885]], "relaxed_in": "r²SCAN", "starting_structure": "a guess, made by putting other elements into another crystal's structure, and relaxing or resizing it with learned potentials"}, "ground_state": {"method": "r²SCAN", "program": "our DFT code", "energy_above_hull_meV_per_atom": 5, "magnetic_order": "none"}, "notes_on_the_results": {"notes": ["Charges from +3 to −1 were calculated, in a supercell of 102 atoms whose images lie 10.0 Å apart. There, at one mean-value k-point, away from Γ, VASP relaxed 20 defect structures with PBEsol, and then, with r²SCAN, the best at each charge that the defect held. A relaxation stops, often at its first step in the second functional, once it is predicted to gain under 4 meV more in the first or 8 meV in the second, and that gain is counted. One that runs out of steps may have up to 50 meV left. The size correction (after Kumagai and Oba) uses a static permittivity of 18 to 47 by axis. Of three sites it is on the one that is lowest at a charge of −1, by 0.50 and 0.86 eV in PBEsol. Its other charges were started only there, and on another site its levels may differ. Of the six sites that O has, only three were calculated.", "VASP then ran HSE06 on five of the defect's structures and on the perfect cell, with the atoms held. Those are the states that were stable in r²SCAN or might become so, and the hybrid hasn't tested any other charge. The valence-band top is the perfect cell's highest level, moved by r²SCAN's step from its k-point to the true top, and the gap of 4.8 eV is HSE06's by our DFT code.", "As the Fermi level rises through the gap, the defect's charge goes from +3 to +2, then +1, then −1. (+3/+2) lies 1.49 eV above the valence-band top and 3.32 eV below the conduction-band bottom. (+2/+1) lies 1.87 eV above the valence-band top and 2.94 eV below the conduction-band bottom. (+1/−1) lies 1.88 eV above the valence-band top and 2.92 eV below the conduction-band bottom. It takes more than one electron at once (negative U), and there the charge 0 lies 0.18 eV higher.", "Counting from the valence-band top, the study from r²SCAN's energies, in the same gap, has (+3/+2) at 1.46 eV; (+2/−1) at 1.74 eV.", "At a charge of −1, it has 4 Ti at 1.99 to 2.06 Å, where O had 4 Ti at 2.09 Å. At a charge of +1, it has 1 O at 1.49 Å and 3 Ti at 2.10 to 2.26 Å, where O had 4 Ti at 2.09 Å (of which 1 Ti is now 2.31 Å away), and lies 0.5 Å off the site, and one O atom has moved 1.0 Å towards the defect's site. At a charge of +2, with one unpaired electron and 63% of the atoms' spin on one N, it has 1 O at 1.36 Å and 2 Ti at 2.15 Å, where O had 4 Ti at 2.09 Å (of which 2 Ti are now 2.52 to 2.62 Å away), and lies 0.7 Å off the site, and one O atom has moved 1.0 Å towards the defect's site. At a charge of +3, with two unpaired electrons and 61% of the atoms' spin on one N, it has 1 O at 1.29 Å and 1 Ti at 2.30 Å, where O had 4 Ti at 2.09 Å (of which 3 Ti are now 2.29 to 2.90 Å away), and lies 0.9 Å off the site, and one O atom has moved 0.9 Å towards the defect's site.", "At a charge of +3, HSE06 leaves a force of 1.1 eV/Å, net of any in the perfect cell, on an atom, so that state might gain up to some tenths of an eV by relaxing.", "No charge more positive than +3 was calculated, though it may reach one, so a level may be missing. Each charge's spin was chosen at a k-point that splits degenerate levels, and in PBEsol unless another came close there, so a higher one may be the true one. Only the nearest neighbours are listed, so longer bonds may be left out."], "on_the_method": {"known_error": "Only two deep acceptors' levels were checked, which were 0.06 and 0.13 eV deeper than measured."}}, "run_times": {"this_property": ["Our DFT code, r²SCAN single point (34 atoms, 30 k-points): 36 s on 4 vCPUs (Intel Xeon).", "Our DFT code, HSE06 single point with band energies (34 atoms, 25 k-points, bands at 5 k-points): 3.6 min on 16 vCPUs (AMD EPYC).", "Our DFT code, r²SCAN single point with band energies (34 atoms, 54 k-points, bands at 4 k-points): 7 s on 16 vCPUs (AMD EPYC).", "Our DFT code, r²SCAN DFPT Γ-point phonons, permittivity and Born charges with their ground state (34 atoms, 30 k-points, further k-points of its own for the field's response): 2.1 min on 16 vCPUs (AMD EPYC).", "pydefect, finite-size charge corrections, 26 runs: 2 to 3 s each on 4 vCPUs, summing to 57 s.", "Its runs, timed or not, include those on the perfect crystal, and the semilocal search for the defect's structures."]}}